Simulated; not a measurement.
{"formula": "Cs5N2I4", "space_group": "P2/m", "property": "refractive index and optical absorption", "method": {"name": "r²SCAN+rVV10 by independent particles, moved to HSE06's gap, without excitons, local fields, phonons or spin–orbit coupling", "program": "dft", "known_error": "We have no test on magnets, and in our tests on 54 other crystals with direct gaps over 1.2 eV, it missed the refractive index measured below the gap by 3% on average."}, "notes": ["The onsets share the error of HSE06's gap. We have no test on such magnets, and in our tests on 44 magnetic insulators of 3d metals HSE06 missed the measured gap by 0.7 eV on average.", "The remaining notes are on the crystal's structure and ground state.", "r²SCAN+rVV10 can choose the wrong magnetic order, or give one to a crystal that really has none."], "caution": "Some of these results are doubtful; see the notes after them.", "structure": {"cell": {"a": 9.97, "b": 4.62, "c": 10.325, "beta": 91.71}, "sites": [["Cs", "1a", 0, 0, 0], ["Cs", "2m", 0.2004, 0, 0.4069], ["Cs", "2m", 0.3907, 0, 0.8263], ["N", "2m", 0.4834, 0, 0.5535], ["I", "2n", 0.105, 0.5, 0.7021], ["I", "2n", 0.2996, 0.5, 0.1173]], "relaxed_in": "r²SCAN+rVV10", "starting_structure": "a calculated one from the Alexandria database"}, "values": {"refractive_index_at_long_wavelengths": 1.76, "electronic_permittivity": 3.12, "refractive_index_at_589_nm": 1.85, "refractive_index_at_589_nm_by_polarisation": {"along b": 1.75, "at 32° from a": 1.89, "at 30° from c": 1.9}, "birefringence_at_long_wavelengths": 0.076, "birefringence_at_589_nm": 0.142, "abbe_number": null, "onset_of_direct_absorption_at_1_per_μm_eV": 2.23, "onset_above_band_gap_eV": 0.54, "onset_of_direct_absorption_at_10_per_μm_eV": 5.81, "direct_absorption_at_589_nm_per_μm": 0, "efficiency_of_an_ideal_solar_cell_0.5_μm_thick_by_direct_absorption_percent": 9.4}, "ground_state": {"method": "r²SCAN+rVV10", "program": "dft", "energy_above_hull_meV_per_atom": 32, "magnetic_order": "antiferromagnetic", "kind_of_order_is_decided_in_this_method": false}, "notes_on_the_results": {"notes": ["Every transition is moved up by 0.99 eV, which makes the least direct gap 1.75 eV, as in HSE06. The band gap in HSE06 is 1.69 eV, and without phonons nothing is absorbed between the two.", "The transition across r²SCAN+rVV10's least direct gap is forbidden or nearly so: its Kane energy 2|p|²/m is under 0.01 eV. No transition at that point up to 3.0 eV higher has a mean Kane energy of 1 eV.", "Direct absorption that is under 1 per μm, but can still matter in a thick piece, begins at the least direct gap of 1.75 eV.", "Some polarisation reaches 1 per μm at 2.20 eV, but from 2.42 to 2.70 eV none does, and only at 5.66 eV do they all. The first polarisation lies at 16° from a and the last along b, 90° apart. In between, the strongest absorption falls back to 0.34 per μm, at 2.48 eV.", "The mean index rises by 0.0161 from 656 to 486 nm, for an Abbe number of 52.8, which doesn't count, since the crystal absorbs at or near those wavelengths.", "The mean indices, the absorption, its onsets and the efficiency are from n and k averaged over the three principal polarisations, whose permittivities are the eigenvalues of the complex tensor. The electronic permittivity is the mean of those eigenvalues in the static limit, and so needn't be the mean index squared.", "Sunlight (AM1.5G) offers 22.6 mA/cm² above the band gap of 1.69 eV, of which a film 500 nm thick on a mirror, with no reflection at its front, absorbs 7.5 by direct transitions. With only the radiative loss of a perfect absorber with that gap, a film's efficiency would be 9.4%. That is as uncertain as the absorption near the edge.", "The shift exceeds the gap that it corrects, so the strength of the absorption near the edge is uncertain. Where that absorption is strong, the index is uncertain too, even at long wavelengths. In a magnet one shift for all transitions is crude, and those within an ion's own shell, which colour many such crystals, are missing. Local fields, which are strong in a molecule or a molecular ion, would lower the index most along its bonds, and can halve the birefringence. If p, d or f levels of I form a band edge, spin–orbit coupling mixes them, which can brighten a weak or forbidden transition, though not one that parity forbids, and can shrink the spread between polarisations.", "A weaker band lies below the main absorption, and the onset at 1 per μm may be either's.", "The remaining notes are on the crystal's structure and ground state.", "The magnetic order is undecided, since the lowest states are too close to rank with confidence. Each spin is spread over several atoms or lies between them. The spin density's absolute value adds up to 1.06 μB per formula unit, and the moments within atomic spheres, without their signs, to 0.30. The state that counts as parallel spins has a net moment of 1.00 μB per formula unit.", "Where a spin is spread over several atoms, as here, the gap in r²SCAN+rVV10 was typically about half of HSE06's in our tests.", "Another opposed order of its spins, which wasn't relaxed, may lie as low, and would have somewhat different moments and bands."]}, "run_times": {"this_property": ["HSE06 single point with band energies (22 atoms, 9 k-points, bands at 6 k-points, spin-polarised): 3.0 min on 32 vCPUs (Intel Xeon).", "r²SCAN+rVV10 single point with independent-particle optics (22 atoms, 45 k-points, 156 empty bands, k·p interpolation between the k-points, spin-polarised): 2.3 h on 16 vCPUs (Intel Xeon).", "r²SCAN+rVV10 single point with independent-particle optics (22 atoms, 45 k-points, 1 k-point for the optics, 40 empty bands, spin-polarised): 5.9 min on 4 vCPUs (Intel Xeon).", "Together these used 39 vCPU-hours."]}}